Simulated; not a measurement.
{"material": "amorphous Be₀.₆La₀.₄O₁.₂ on 4H-SiC", "family": "amorphous insulators on GaN and silicon carbide", "design": {"channel": "4H-SiC", "host": "Be", "guest": "La", "share": 0.4, "nitrogen": 0}, "what": "band alignment of amorphous Be₀.₆La₀.₄O₁.₂ on 4H-SiC(0001)", "method": "The line-up is the mean of 10 stacks in r²SCAN, and the insulator's edges are the median of 6 vibrating cells in dielectric-dependent PBE0. All were quenched with the learned potential PET-MAD. The channel's edges are HSE06's, with spin–orbit coupling. The code is our DFT code, but for the channel's lattice and spin–orbit shift and the permittivity, which are VASP's. The interfaces are abrupt, with no interlayer. A stack has a gap if r²SCAN gives it over 0.3 eV at its one k-point. The others are averaged in, and the barriers are unsound if they are the majority. The optical permittivity is from r²SCAN in VASP.", "check_against_measurements": {"summary": "Barriers for holes were compared with 18 photoemission values from three groups, mostly of simple oxides on GaN. A change of insulator within one group's values was 0.63 eV off, against 1.03 eV for predicting no change, but among the metal oxides alone it was hardly better than predicting no change. Barriers for electrons failed the same check (1.6 eV off, no better than no change), and oxynitrides, the interface's own dipole and the other properties are unchecked.", "properties": {"barrier for holes": {"bar": "missed, with an error in a change of 0.63 eV, where 0.5 was allowed and predicting no change gives 1.03", "least_change_taken_as_resolved": "0.65 eV"}}, "failed": {"barrier for electrons": "an error in a change of 1.63 eV, against a bar of 0.50 and 1.60 for predicting no change"}}, "known_limit": "Against 12 measured cases on GaN and SiC, ten of this method's conduction edges were within about 0.8 eV, as often high as low. MgO's was about 3 eV too low, and that of an oxide of Al and Ti 1.5 eV too high. So a change in the barrier for electrons between insulators was no better than predicting none.", "caveats": ["By our own rule, a cell is partly crystallised if its cations' strongest Bragg peak is over half a perfect crystal's. Glassy ones have 0.15 to 0.4 of it, and some lie between.", "The hybrid's gaps of these glasses can miss those of real films by about 2 eV either way. Silica's is 9.9 eV against a measured 8.9 (Afanas'ev and Stesmans, 2000), and MgO's barriers on GaN are 2.3 eV for holes and 0.1 for electrons, against a measured 1.2 and 2.8 (Supardan and colleagues, 2019)."], "percent_of_stacks_with_a_gap": 100.0, "channel_gap_ev": 3.137, "values": {"electron_barrier_ev": 1.025, "hole_barrier_ev": 1.985, "insulator_gap_ev": 6.147, "density_g_cm3": 4.898, "optical_permittivity": 3.591}, "standard_errors_of_sampling": {"electron_barrier_ev": 0.088, "hole_barrier_ev": 0.104, "insulator_gap_ev": 0.063, "density_g_cm3": 0.047, "optical_permittivity": 0.031}, "partly_crystallised_but_counted_with_the_rest": {"stacks": "0 of 10", "cells_of_the_glass": "0 of 6"}, "definitions": "The barrier for holes is the channel's valence edge less the insulator's, and that for electrons is the insulator's conduction edge less the channel's. By our own rule, the glass's valence edge passes over one filled level for every 20 anions, which in oxides usually puts it 0.2 to 0.7 eV under the highest, and with nitrogen can put it further. Its conduction edge passes over up to as many empty levels that are spread over fewer than ten atoms.", "run_times": ["r²SCAN and HSE06 on the channel's crystal in our DFT code (8 atoms): 8 s on 16 vCPUs (Intel Xeon).", "melt, quench and vibrations of the glass with PET-MAD, 6 runs (121 atoms): 1,888 to 3,531 s each on 4 vCPUs (AMD EPYC, Intel Xeon).", "r²SCAN relaxation of the glass in our DFT code, 6 runs (121 atoms): 125 to 384 s each on 16 vCPUs (AMD EPYC, Intel Xeon).", "levels of the glass in our DFT code, once with HSE06 and twice with dielectric-dependent PBE0, 6 runs (121 atoms): 211 to 753 s each on 16 vCPUs (AMD EPYC, Intel Xeon).", "melt and quench of the insulator on the channel with PET-MAD, 10 runs (290 atoms): 890 to 1,743 s each on 16 vCPUs (AMD EPYC, Intel Xeon).", "r²SCAN relaxation of the stack in our DFT code, 10 runs (386 atoms): 164 to 440 s each on 16 vCPUs (AMD EPYC, Intel Xeon)."]}